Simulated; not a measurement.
{"formula": "ZrWMo", "space_group": "Imma", "property": "surface energy and work function", "of": {"face": "(1 1 0)", "terminations": ["Zr, with WMo at 0.95 Å beneath it as cut", "WMo, with Zr at 0.95 Å beneath it as cut"]}, "method": {"name": "r²SCAN on a slab", "program": "dft", "known_error": "In our r²SCAN tests, work functions were 0.2 eV too low on average and up to 0.7 (37 faces of 16 crystals), and five elements' mean surface energies within 21% of measurement; compounds' are untested."}, "notes": ["The surface stress is rough: in our test on one face of a metal, it went from 0.8 to 1.9 N/m with the mesh and the thickness.", "The slab's two sides differ, so its energy and stress are their means, and any pair of numbers is in the order of the terminations.", "The slab is bare and stoichiometric. A learned potential (PET-OMat) chose its cut and starting positions, from which r²SCAN relaxed it, with its middle held. A reconstruction may have been missed, and no other thickness was tried.", "The values leave out spin–orbit coupling."], "values": {"mean_surface_energy_J_per_m2": 3.12, "work_function_eV": [3.49, 3.86], "mean_tensile_surface_stress_averaged_over_directions_N_per_m": 2.7, "outer_atoms_move_out_from_slab_middle_A": [{"Zr": -0.25}, {"Mo": -0.09, "W": -0.25}]}, "structure": {"cell": {"a": 5.362, "b": 5.405, "c": 7.611}, "sites": [["Zr", "4e", 0, 0.25, 0.625], ["W", "4a", 0, 0, 0], ["Mo", "4c", 0.25, 0.25, 0.25]], "relaxed_in": "r²SCAN", "starting_structure": "a calculated one from the Materials Project", "slab": {"atoms": 24, "thickness_A": 15.2, "surface_cell": {"a": 5.38, "b": 5.38, "gamma": 90.0}}}, "ground_state": {"method": "r²SCAN", "program": "dft", "energy_above_hull_meV_per_atom": 4, "magnetic_order": "none"}, "notes_on_the_results": {"notes": ["The cut breaks 17.3 Zr–Mo (3.15 to 3.16 Å), 17.3 Zr–W (3.15 to 3.16 Å), 6.9 W–Mo (2.69 Å), 6.9 Zr–Zr (3.29 to 3.31 Å), 3.5 Mo–Mo (2.68 Å) and 3.5 W–W (2.70 Å) bonds per nm², for the two new faces together.", "Another cut of this face gives 3.04 J/m²."]}, "run_times": {"this_property": ["The learned potential PET-OMat, first guess at the structure, which DFT may not use (6 atoms): 5 s on 4 vCPUs (AMD EPYC).", "The learned potential PET-OMat, screening and relaxations of candidate slabs, 3 runs (at most 112 atoms): from 39 s (1 face) to 2.0 min (12 faces) on 16 vCPUs, summing to 3.5 min.", "r²SCAN relaxation in a fixed cell, 6 runs (cell with vacuum): from 57 s (48 atoms, 28 k-points, 6 steps) to 3.8 min (24 atoms, 49 k-points, 6 steps) on 16 vCPUs, summing to 13 min.", "r²SCAN single point, 10 runs: from 24 s (6 atoms, 1,815 k-points) to 2.8 min (48 atoms, 66 k-points, cell with vacuum) on 16 vCPUs, summing to 12 min.", "r²SCAN single point (48 atoms, 66 k-points, cell with vacuum): 6 s on one H100 GPU.", "r²SCAN single point (12 atoms, 900 k-points): 84 s on 4 vCPUs (Intel Xeon Platinum 8488C).", "Together these used 7.7 vCPU-hours and 6 s of an H100.", "These runs were for 6 cuts of its faces together."]}}